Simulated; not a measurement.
{"formula": "Tl2MnGeTe4", "space_group": "I-42m", "property": "effective masses", "method": {"name": "r²SCAN+rVV10 without spin–orbit coupling or phonons, as the bare bands' conductivity masses, averaged over each edge's carriers at 300 K", "program": "The DFT code and BoltzTraP2 26.3.1", "known_error": "We have no test on magnets, whose masses depend strongly on the functional."}, "notes": ["A carrier's mass is the harmonic mean over directions.", "The distance to the next band is the least at one k-point, among the states within 0.1 eV of the edge.", "Spin–orbit coupling on its heavy atoms can change the masses markedly.", "The moments are held in their order, which a real crystal may have lost at 300 K. Another order, even of nearly the same energy, can halve or double a heavy mass.", "The remaining notes are on the crystal's structure and ground state.", "Without a U, the gap in r²SCAN+rVV10 of a compound with moments on an open d shell can be several times too narrow.", "With spin–orbit coupling a gap in r²SCAN+rVV10 is usually too narrow, so it needn't be nearer the real one than the gap without.", "r²SCAN+rVV10 can choose the wrong magnetic order, or give one to a crystal that really has none."], "caution": "Some of these results are doubtful; see the notes after them.", "values": {"electron_mass_mₑ": 0.36, "electron_masses_by_direction_mₑ": {"in the ab plane": 0.36, "along c": 0.37}, "electron_density_of_states_mass_mₑ": 0.54, "effective_density_of_conduction_states_at_300_K_per_cm3": 1e+19, "distance_to_the_next_conduction_band_of_its_spin_eV": 0.61, "hole_mass_mₑ": 0.55, "hole_masses_by_direction_mₑ": {"in the ab plane": 0.39, "along c": 3.0}, "hole_density_of_states_mass_mₑ": 0.77, "effective_density_of_valence_states_at_300_K_per_cm3": 1.7e+19, "distance_to_the_next_valence_band_of_its_spin_eV": 0.13}, "structure": {"cell": {"a": 8.46, "c": 6.931}, "sites": [["Tl", "4c", 0, 0.5, 0], ["Mn", "2a", 0, 0, 0], ["Ge", "2b", 0, 0, 0.5], ["Te", "8i", 0.1711, 0.1711, 0.265]], "relaxed_in": "r²SCAN+rVV10", "starting_structure": "a measured one from the Crystallography Open Database"}, "ground_state": {"method": "r²SCAN+rVV10", "program": "dft", "energy_above_hull_meV_per_atom": 0, "magnetic_order": "antiferromagnetic"}, "notes_on_the_results": {"notes": ["The real crystal may be a metal, without these band edges.", "The magnetic cell is twice as large as the crystal's primitive cell. That folds the bands, so the next band can be the same one, brought from another wavevector.", "The remaining notes are on the crystal's structure and ground state.", "A non-collinear magnetic order, of which none was calculated, is likely to be lower.", "In its magnetic order, a distortion shifts atoms by up to 0.02 Å, which is averaged out in the structure that is given."]}, "run_times": {"this_property": ["r²SCAN+rVV10 single point with band energies, 7 runs (16 atoms, 108 k-points, spin-polarised): from 23 s (bands at 1 k-point) to 2.3 min (bands at 320 k-points) on 16 vCPUs (AMD EPYC), summing to 12 min.", "BoltzTraP2, band interpolation and Boltzmann transport (16 atoms, 10 bands, 734 irreducible k-points): 18 s on 4 vCPUs (Intel Xeon).", "Together these used 3.1 vCPU-hours."]}}